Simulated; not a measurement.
{"formula": "Ti2MoGe", "space_group": "P4/mmm", "property": "Bader charges", "method": {"name": "r²SCAN, with Bader's analysis of the density", "program": "our DFT code", "known_error": "In our tests on over 100 crystals, our DFT code's and VASP's mean charges of an element differed by 0.01 e in the median, and by about 0.3 e at most, in perchlorates, where our DFT code's match a calculation with all the electrons."}, "notes": ["A Bader charge is not an oxidation state: in a salt it's usually smaller, and in an alloy it also counts how the atoms share the space.", "Our own script averages the atoms' charges, and gives any maximum of the density on a bond between two like atoms of a non-metal or metalloid to those atoms.", "Electrons between the atoms, as in an electride, count as an atom's unless the density has a maximum there."], "values": {"mean_charges_e": {"Ti": 1.13, "Mo": -0.89, "Ge": -1.38}, "mean_basin_volumes_Å3": {"Ti": 10.5, "Mo": 20.2, "Ge": 20.3}}, "structure": {"cell": {"a": 4.254, "c": 3.4}, "sites": [["Ti", "2e", 0, 0.5, 0.5], ["Mo", "1a", 0, 0, 0], ["Ge", "1c", 0.5, 0.5, 0]], "relaxed_in": "r²SCAN", "starting_structure": "a calculated one from the Alexandria database"}, "ground_state": {"method": "r²SCAN", "program": "our DFT code", "energy_above_hull_meV_per_atom": 70, "magnetic_order": "none"}, "run_times": {"this_property": ["Our DFT code, r²SCAN single point with Bader charges (4 atoms, 3,380 k-points): 27 s on 4 vCPUs (Intel Xeon)."]}}